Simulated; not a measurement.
{"material": "amorphous Nb₆₃La₃₇ oxide", "family": "optical oxide films and glasses", "design": {"base": "La", "second": "Nb", "second_percent": 63, "third": null, "third_percent": 0, "fourth": null, "fourth_percent": 0}, "nominal_atomic_percent": {"La": 11.82, "Nb": 20.13, "O": 68.05}, "method": "One cell of this glass, which learned potentials quenched from the melt and DFT then relaxed. One cell's values scatter about the glass's. Springs kept the hot anions from pairing. So fast a quench leaves more disorder than a real glass has, and the composition may really crystallise or unmix. VASP then calculated the cells in r²SCAN+rVV10 at one k-point, without spin. A cell counts as relaxed if no force is over 0.15 eV/Å. A learned potential proposes how the ions follow a strain or a field, and directions in which it slides are pinned. That can leave one cell's modulus a fifth too high. The moduli are Voigt's averages, an upper bound. Neighbours are counted within 1.32 times the cation's usual distance to its three nearest anions, and their means are over the cations. The mean bond length averages each kind of bond's median. The formation energy is from the elements' crystals and molecules, whose runs had their own cutoff and k-meshes, with no correction. The electrons' responses are plain r²SCAN's. The spectrum is of independent electrons on a finer mesh, with the empty bands raised by HSE06's shift. Tauc's line is fitted where α is 30,000 to 200,000 per cm, and no gap is given where it ends well below the cells' lowest transitions. The index is at 633 nm, from ε∞ in a finite field, with that spectrum's dispersion.", "check_against_measurements": {"summary": "Against measurements on dense films and bulk glasses of oxides and oxynitrides, this method's mean error, and its root-mean-square error in a change, were: density 1% low and 5% (45 cases); Young's modulus 18% low and 21% (29 cases); index 1% high and 3% (34 cases); dielectric constant κ 3% low and 37% (76 cases); Tauc gap 13% low and 23% (31 cases, and 1 with no value). Over amorphous materials of all sorts, they were 1% high and 2% for 50 bond lengths, and 1% high and 13% for 53 coordination numbers. No formation energy or thermal conductivity was compared.", "properties": {"density": {"bar": "met", "least_change_taken_as_resolved": "12%"}, "Young's modulus": {"bar": "missed, with an error in a change of 21% (23% among films), against a bar of 11% and 64% for predicting no change", "least_change_taken_as_resolved": "26%"}, "refractive index": {"bar": "missed, with an error in a change of 4.1% among films, against a bar of 3.5% and 19% for predicting no change", "least_change_taken_as_resolved": "7%"}, "dielectric constant κ": {"bar": "missed, with an error in a change of 37% (45% among films), against a bar of 15% and 90% for predicting no change", "least_change_taken_as_resolved": "57%"}, "Tauc gap": {"bar": "missed, with an error in a change of 23%, against a bar of 9% and 39% for predicting no change", "least_change_taken_as_resolved": "26%"}, "mean bond length": {"bar": "missed, with an error in a change of 2.7% among films, against a bar of 2% and 22% for predicting no change", "least_change_taken_as_resolved": "4%"}, "mean coordination number": {"bar": "missed, with an error in a change of 13% (15% among films), against a bar of 10% and 69% for predicting no change", "least_change_taken_as_resolved": "17%"}}}, "known_limit": "In the comparison with measurements, five of nine films with much La or Zr had a calculated κ of 1.6 to 1.8 times the measured one, though two of LaLuO₃ had a third too little. So a rise in κ that comes from adding either may not be real.", "atoms_in_the_cell": {"La": 12, "Nb": 20, "O": 68}, "density_g_per_cm3": 5.007, "youngs_modulus_gpa": 61.671, "mean_coordination": 6.0, "mean_bond_length_angstrom": 2.196, "formation_energy_ev_per_atom": -3.209, "bulk_modulus_gpa": 45.446, "shear_modulus_gpa": 24.207, "failures": [], "structure_from_the_learned_potential": {"cubic_cell_side_angstrom": 11.646, "positions_angstrom": {"La": [[7.29, 2.688, 6.719], [1.334, 8.265, 5.451], [9.793, 8.856, 3.012], [3.208, 4.196, 5.491], [9.655, 4.495, 1.715], [7.348, 1.616, 0.699], [1.609, 0.374, 10.922], [4.377, 11.183, 6.036], [5.518, 7.827, 3.478], [2.801, 5.601, 10.389], [9.461, 9.536, 6.729], [7.446, 7.951, 9.694]], "Nb": [[3.989, 8.231, 8.179], [2.377, 6.267, 3.002], [7.103, 11.489, 4.076], [3.423, 1.665, 2.769], [0.737, 0.422, 6.592], [10.092, 2.244, 10.595], [6.586, 6.684, 6.602], [11.038, 3.393, 5.328], [0.698, 3.195, 8.608], [4.93, 11.229, 9.859], [1.064, 8.671, 9.032], [5.933, 5.393, 0.742], [10.787, 5.944, 10.341], [6.346, 3.573, 3.318], [8.919, 5.788, 4.752], [7.068, 9.867, 0.93], [4.111, 8.706, 0.335], [4.062, 2.285, 8.355], [0.594, 7.833, 0.95], [9.891, 10.213, 10.95]], "O": [[4.066, 0.362, 3.862], [6.157, 5.516, 2.743], [2.528, 9.736, 8.626], [0.006, 8.562, 7.557], [2.48, 2.763, 3.873], [7.226, 3.918, 1.206], [9.657, 2.34, 0.798], [3.094, 7.885, 3.547], [2.22, 8.785, 0.751], [9.455, 2.694, 5.861], [5.227, 9.664, 8.723], [7.576, 8.179, 7.341], [7.099, 6.246, 11.325], [5.178, 0.558, 8.15], [1.838, 10.747, 5.883], [5.642, 3.526, 5.012], [4.643, 6.987, 1.136], [3.714, 1.195, 10.021], [8.205, 4.32, 3.884], [0.556, 5.026, 9.366], [3.56, 1.982, 6.592], [5.065, 9.544, 1.721], [4.651, 4.568, 11.372], [0.643, 2.505, 10.471], [6.756, 11.409, 2.144], [5.987, 9.052, 11.174], [0.196, 9.923, 10.133], [10.012, 4.337, 10.884], [5.975, 10.078, 4.554], [10.697, 6.521, 0.546], [8.656, 11.147, 0.543], [1.742, 6.082, 1.135], [5.164, 6.47, 5.476], [8.542, 8.858, 11.574], [5.431, 6.881, 8.193], [10.984, 9.306, 0.832], [8.73, 10.695, 4.418], [10.997, 3.748, 3.542], [7.502, 8.738, 2.331], [3.842, 8.759, 6.418], [9.624, 6.843, 9.336], [7.724, 7.292, 4.961], [6.3, 11.612, 10.975], [5.53, 3.333, 8.179], [0.775, 7.306, 10.482], [9.63, 6.489, 3.198], [4.986, 2.672, 2.201], [2.357, 7.174, 8.212], [10.677, 0.396, 10.792], [8.389, 1.954, 10.089], [10.394, 5.317, 5.762], [7.323, 1.937, 3.326], [3.621, 10.467, 11.011], [0.502, 7.798, 2.78], [1.565, 5.922, 4.671], [7.639, 5.162, 6.558], [10.541, 2.849, 8.598], [10.814, 11.358, 7.097], [10.781, 8.766, 5.031], [3.842, 7.731, 10.276], [0.27, 1.588, 5.245], [2.404, 1.013, 1.37], [1.391, 1.286, 8.187], [6.6, 0.735, 5.676], [9.178, 9.868, 9.293], [0.883, 3.713, 6.697], [2.789, 3.679, 8.827], [3.681, 5.082, 3.305]]}}, "structure_relaxed_by_dft": {"cubic_cell_side_angstrom": 11.522, "positions_angstrom": {"La": [[7.791, 2.516, 7.253], [1.291, 8.061, 5.484], [9.695, 8.831, 3.012], [3.27, 4.203, 5.524], [9.45, 4.568, 1.574], [7.21, 1.6, 0.741], [1.57, 0.471, 10.81], [4.357, 11.083, 6.002], [5.398, 7.746, 3.612], [2.756, 5.517, 10.282], [9.328, 9.382, 6.736], [7.293, 7.907, 9.619]], "Nb": [[4.028, 8.106, 8.021], [2.314, 6.16, 2.973], [7.158, 11.496, 4.167], [3.335, 1.725, 2.767], [0.689, 0.384, 6.463], [9.947, 2.285, 10.363], [6.544, 6.414, 6.608], [11.029, 3.302, 5.028], [0.698, 3.186, 8.38], [4.876, 11.005, 9.799], [1.182, 8.694, 8.984], [5.82, 5.328, 0.761], [10.634, 5.943, 10.055], [6.29, 3.55, 3.356], [8.878, 5.712, 4.695], [6.939, 9.759, 1.031], [3.986, 8.611, 0.391], [4.148, 2.243, 8.295], [0.529, 7.681, 0.924], [9.77, 10.139, 10.893]], "O": [[3.944, 0.416, 3.872], [6.11, 5.493, 2.745], [2.672, 9.727, 8.497], [0.049, 8.65, 7.572], [2.408, 2.865, 3.844], [7.126, 3.887, 1.172], [9.466, 2.374, 0.658], [2.988, 7.791, 3.569], [2.127, 8.7, 0.808], [9.471, 2.597, 5.587], [5.298, 9.484, 8.61], [7.445, 7.981, 7.279], [6.997, 6.225, 11.263], [5.162, 0.482, 8.115], [1.771, 10.531, 5.842], [5.538, 3.449, 4.97], [4.47, 6.869, 1.126], [3.694, 1.177, 9.929], [8.161, 4.273, 3.801], [0.531, 5.021, 9.106], [3.55, 1.922, 6.566], [4.965, 9.405, 1.803], [4.583, 4.474, 11.21], [0.505, 2.575, 10.305], [6.667, 11.287, 2.205], [5.81, 9.064, 11.071], [0.285, 9.906, 10.088], [9.788, 4.357, 10.573], [5.982, 10.082, 4.588], [10.492, 6.492, 0.403], [8.583, 11.043, 0.654], [1.656, 5.953, 1.087], [5.031, 6.179, 5.573], [8.393, 8.787, 11.505], [5.369, 6.694, 8.219], [10.847, 9.216, 0.838], [8.763, 10.608, 4.401], [10.912, 3.735, 3.262], [7.387, 8.599, 2.393], [3.974, 8.638, 6.259], [9.487, 6.863, 9.051], [7.51, 7.078, 4.952], [6.247, 0.008, 10.854], [5.643, 3.254, 8.125], [0.767, 7.25, 10.322], [9.482, 6.465, 3.12], [4.942, 2.656, 2.181], [2.326, 7.169, 7.94], [10.486, 0.435, 10.606], [8.253, 1.978, 9.682], [10.39, 5.185, 5.625], [7.288, 1.899, 3.306], [3.517, 10.393, 10.988], [0.448, 7.636, 2.755], [1.531, 5.778, 4.641], [7.697, 4.959, 6.595], [10.374, 2.853, 8.311], [10.557, 11.34, 6.902], [10.547, 8.416, 5.078], [3.654, 7.707, 10.144], [0.378, 1.499, 5.029], [2.283, 1.1, 1.379], [1.288, 1.247, 8.087], [6.818, 0.813, 5.814], [9.063, 9.786, 9.225], [0.925, 3.617, 6.522], [2.775, 3.63, 8.674], [3.692, 5.069, 3.256]]}}, "run_times": ["melt and quench on the learned potential PET-MAD-S 1.6 (with VASP's single points, to correct its pressure), 6 runs (100 to 101 atoms): 5,228 to 6,648 s each on 4 vCPUs (AMD EPYC).", "r²SCAN+rVV10 relaxation in VASP, 6 runs (100 to 101 atoms): 658 to 4,315 s each on 16 vCPUs (AMD EPYC, Intel Xeon).", "r²SCAN response to a field in VASP, 4 runs (100 atoms): 2,566 to 4,754 s each on 16 vCPUs (AMD EPYC, Intel Xeon).", "r²SCAN+rVV10 force constants in VASP, 4 runs (100 atoms): 746 to 1,224 s each on 16 vCPUs (AMD EPYC, Intel Xeon).", "r²SCAN+rVV10 elastic constants in VASP, 6 runs (100 to 101 atoms): 1,189 to 2,476 s each on 16 vCPUs (AMD EPYC, Intel Xeon).", "HSE06 levels in VASP, 4 runs (100 atoms): 353 to 667 s each on 16 vCPUs (AMD EPYC, Intel Xeon).", "r²SCAN optical spectrum in VASP, 4 runs (100 atoms): 784 to 1,145 s each on 16 vCPUs (AMD EPYC, Intel Xeon).", "r²SCAN response to a field in VASP (again, by damped steps, as the Born charges had missed their sum rule) (100 atoms): 6,274 s on 16 vCPUs (AMD EPYC)."]}